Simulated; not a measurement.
{"formula": "HoAgSn", "space_group": "P6_3mc", "property": "optical response and colour of a metal", "method": {"name": "r²SCAN", "program": "our DFT code", "known_error": "In our tests on 21 metals, its reflectance near 633 nm missed the measured one by 4 percentage points in the median, but by 19 to 28 in copper, TiN and AuAl₂, and in an earlier test by 38 in VN."}, "notes": ["The spectrum is that of independent particles, without local fields or spin–orbit coupling. The free electrons' damping isn't calculated, but taken as 0.1 eV. The transitions between bands are smeared by 0.1 eV, and their lifetimes, which would smooth peaks and dips, are left out.", "A reflectance is a flat surface's at normal incidence, and the colour is that of its mirror reflection in daylight. They and ε are means over polarisations. The film is free-standing and has that mean ε, and the sunlight is AM1.5G. The sphere is far smaller than the wavelength, and a value for a range is a mean over photon energy. The dip is the lowest clear local minimum from 390 to 750 nm, and its place is only rough.", "r²SCAN puts the filled d bands of Ag too high, so any transitions from them begin too low, in a true metal by some tenths of an eV. The 4f electrons of Ho are held in the core, so every transition from or to them is missing.", "The lowest plasmon is taken as the first energy at which ε₁ rises through zero with an ε₂ under 2, or under 5 if that zero is sharp. The strongest peak of energy loss can lie far higher. Over 8 eV ε₁ often grazes zero, so the plasmon can be many eV wide, and another zero could have counted. Its energy hasn't been tested against measurement.", "The remaining notes are on the crystal's structure and ground state.", "Ho is calculated as trivalent, with its 4f electrons held in the core, so their moment and levels are left out. Its PAW file is pslibrary's, regenerated with an added f projector that was set by agreement with VASP.", "The ground state's values with spin–orbit coupling are our DFT code's without it, plus the changes that VASP finds in r²SCAN, since our DFT code can't add it with our PAW files that hold 4f electrons in the core."], "caution": "The crystal's structure or ground state is in some doubt; see the notes after the results.", "structure": {"cell": {"a": 4.684, "c": 7.384}, "sites": [["Ho", "2a", 0, 0, 0], ["Ag", "2b", "1/3", "2/3", 0.1812], ["Sn", "2b", "1/3", "2/3", 0.7793]], "relaxed_in": "r²SCAN", "starting_structure": "a calculated one from the Materials Project"}, "values": {"unscreened_plasma_energy_of_free_electrons_eV": 1.97, "least_unscreened_plasma_energy_over_polarisations_eV": 1.37, "polarisation_of_plasmon_and_onset": "across c", "lowest_plasmon_eV": 13.14, "interband_onset_eV": null, "reflectance_percent": {"450 nm": 47, "550 nm": 56, "633 nm": 58, "650 nm": 57}, "permittivity_at_633_nm": {"ε1": 14, "ε2": 34}, "dip_in_reflectance": {"wavelength_nm": 400, "reflectance_percent": 44}, "interband_ε2": {"0.5 eV": 3.8, "0.75 eV": 4.1, "1 eV": 20, "1.25 eV": 15, "1.5 eV": 14, "2 eV": 33, "3 eV": 13, "5 eV": 8.1}, "colour_CIELAB": {"L*": 79, "a*": -1, "b*": 8, "C*": 8}, "sunlight_absorbed_by_an_opaque_piece_percent": 50, "daylight_through_a_10_nm_film_percent": 17, "width_of_hyperbolic_range_eV": 0.01, "absorption_of_a_small_sphere_in_water_um2_per_um3": {"400 to 700 nm": 13, "700 to 1350 nm": 2.7}, "mean_interband_ε2_from_800_to_2500_nm": 12}, "ground_state": {"method": "r²SCAN", "program": "our DFT code", "energy_above_hull_meV_per_atom": 0, "magnetic_order_without_4f_moments": "none"}, "notes_on_the_results": {"notes": ["The free electrons' plasma energy is 1.97 eV (2.2 across c and 1.4 along c). The plasmon is given for light polarised across c, where the crystal conducts best. That polarisation's ε₁ first rises through zero at 0.42 eV, but with an ε₂ of 11 that is too damped to count as a plasmon. The lowest zero that is sharp, or has little loss, is the plasmon at 13.14 eV.", "Up to 8 eV, the mean ε₂ of the transitions between bands has local peaks of 18 at 1.0 eV and 33 at 2.0 eV. For light polarised across c, the ε₂ of the transitions between bands is already over 1 at 0.3 eV, the lowest energy that is looked at, so no onset is given. A clear window, in which it stays under 1 just above the plasmon, is looked for only where the plasmon lies under 5 eV.", "At 633 nm, depending on the polarisation, it reflects 57% across c and 60% along c, a contrast of 3 points.", "The absorption of a small sphere of it in water has no strong, clear peak between 0.5 and 5 eV, but rises to 67 μm² per μm³ by 5 eV. The sphere's plasmon needs ε₁ near −3.5 and a small ε₂.", "From 2.26 eV to 3.10 eV, ε₁ is negative for one polarisation and positive for another, and that is the widest of several such stretches. But to count as hyperbolic it has to be larger in size than ε₂ in both, and no such range is 0.05 eV wide. Within that stretch it comes nearest at 2.78 eV, where ε is 3.5 + 13i across c and −3.8 + 14i along c.", "The remaining notes are on the crystal's structure and ground state.", "Learned potentials relaxed some other structures of this formula and put them higher, and DFT didn't calculate them, so one may still be lower."]}, "run_times": {"this_property": ["Our DFT code, r²SCAN single point with independent-particle optics (6 atoms, 486 k-points, 50 empty bands): 14 min on 4 vCPUs (AMD EPYC)."]}}